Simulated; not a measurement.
{"formula": "Ca2ZrMoO6", "space_group": "P-1", "property": "refractive index and optical absorption", "method": {"name": "r²SCAN+U by independent particles, moved to HSE06's gap, without excitons, local fields, phonons or spin–orbit coupling", "program": "dft", "known_error": "We have no test on magnets, and in our tests on 54 other crystals with direct gaps over 1.2 eV, it missed the refractive index measured below the gap by 3% on average."}, "notes": ["In a magnet one shift for all transitions is crude, and those within an ion's own shell, which colour many such crystals, are missing.", "The onsets share the error of HSE06's gap. In our one test on a magnet of a 4d or 5d metal HSE06's gap was about 2 eV wider than the measured one, and in 44 magnetic insulators of 3d metals it missed by 0.7 eV on average.", "The remaining notes are on the crystal's structure and ground state.", "The gap in r²SCAN+U may be too narrow, but a U on Mo or W can also open a gap in a crystal that is really a metal.", "r²SCAN+U can choose the wrong magnetic order, or give one to a crystal that really has none."], "caution": "Some of these results are doubtful; see the notes after them.", "values": {"refractive_index_at_long_wavelengths": 2.18, "electronic_permittivity": 4.77, "refractive_index_at_589_nm": 2.27, "refractive_index_at_589_nm_by_polarisation": {"at 49° from c": 2.22, "at 11° from a": 2.3, "at 15° from b": 2.31}, "birefringence_at_long_wavelengths": 0.072, "birefringence_at_589_nm": 0.089, "abbe_number": null, "onset_of_direct_absorption_at_1_per_μm_eV": 3.27, "onset_above_band_gap_eV": 1.98, "onset_of_direct_absorption_at_10_per_μm_eV": 3.49, "direct_absorption_at_589_nm_per_μm": 0.46, "efficiency_of_an_ideal_solar_cell_0.5_μm_thick_by_direct_absorption_percent": 6.7}, "structure": {"cell": {"a": 5.569, "b": 5.593, "c": 5.641, "alpha": 60.28, "beta": 60.63, "gamma": 89.71}, "sites": [["Ca", "2i", 0.2547, 0.7566, 0.5182], ["Zr", "1a", 0, 0, 0], ["Mo", "1e", 0.5, 0.5, 0], ["O", "2i", 0.1898, 0.3202, -0.0002], ["O", "2i", 0.2662, 0.7543, 0.0998], ["O", "2i", 0.3068, 0.191, 0.5028]], "relaxed_in": "r²SCAN+U (U = 2.7 eV on Mo)", "starting_structure": "a calculated one from the Alexandria database"}, "ground_state": {"method": "r²SCAN+U", "program": "dft", "energy_above_hull_meV_per_atom": 31, "magnetic_order": "antiferromagnetic"}, "notes_on_the_results": {"notes": ["Every transition is moved up by 0.18 eV, which makes the least direct gap 1.37 eV, as in HSE06. The band gap in HSE06 is 1.29 eV, and without phonons nothing is absorbed between the two.", "The transition across r²SCAN+U's least direct gap is forbidden or nearly so: its Kane energy 2|p|²/m is under 0.01 eV. The first transition at that point whose mean Kane energy is 1 eV or more lies 2.02 eV higher.", "Direct absorption that is under 1 per μm, but can still matter in a thick piece, begins at the least direct gap of 1.37 eV.", "Some polarisation reaches 1 per μm at 2.23 eV, but from 2.32 to 3.14 eV none does, and only at 3.32 eV do they all. The first polarisation lies at 8° from a and the last at 36° from a, 44° apart. In between, the strongest absorption falls back to 0.15 per μm, at 2.57 eV.", "Up to 8 eV, the mean ε₂, smoothed by 0.1 eV, has peaks of 2.9 at 3.7 eV, 2.9 at 4.6 eV and 5.5 at 6.6 eV.", "Light of 589 nm lies above the direct gap, so the index there is the real part of a complex one, which we haven't tested and which can change fast with the wavelength. The mean index rises by 0.0636 from 656 to 486 nm, for an Abbe number of 20.0, which doesn't count, since the crystal absorbs at or near those wavelengths.", "Sunlight (AM1.5G) offers 36.0 mA/cm² above the band gap of 1.29 eV, of which a film 500 nm thick on a mirror, with no reflection at its front, absorbs 7.6 by direct transitions. With only the radiative loss of a perfect absorber with that gap, a film's efficiency would be 6.7%.", "A weaker band lies below the main absorption, and the onset at 1 per μm may be either's.", "HSE06 can hold up moments and open a false gap in a compound of a 4d or 5d metal that is really a metal, as many ruthenates and molybdates are."]}, "run_times": {"this_property": ["HSE06 single point with band energies, 2 runs (20 atoms, 36 k-points, bands at 6 k-points, spin-polarised): 68 to 69 s each on 16 vCPUs (AMD EPYC).", "PBEsol+U single point, 2 runs (20 atoms, 12 k-points, spin-polarised): 8 to 9 s each on 4 vCPUs (AMD EPYC).", "PBEsol+U search for the lowest filling of the orbitals (20 atoms, 12 k-points, spin-polarised, light settings): 45 s on 4 vCPUs (AMD EPYC).", "r²SCAN+U single point with independent-particle optics (20 atoms, 196 k-points, 179 bands, k·p interpolation between the k-points, spin-polarised): 1.7 min on 16 vCPUs (AMD EPYC).", "r²SCAN+U single point with independent-particle optics (20 atoms, 196 k-points, 1 k-point for the optics, 66 empty bands, spin-polarised): 1.7 min on 16 vCPUs (AMD EPYC).", "Together these used 95 vCPU-minutes."]}}